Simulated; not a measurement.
{"formula": "Y2FeIrO7", "space_group": "Imma", "property": "magnetic moments under pressure", "method": {"name": "r²SCAN+U (U = 2.5 eV on Fe), from cells of slightly less and more volume with the shape and atoms relaxed, at 0 K", "program": "dft", "known_error": "In our tests of r²SCAN on three strongly magnetic metals, the net moment's fall with pressure was within 12% of the measured one in two of them, but three times too small in YFe₂, and in 29 crystals whose d ln m/d ln V was 1 or more, another meta-GGA found no magnetic order in half, and typically differed by a factor of two in the rest."}, "notes": ["The values leave out spin–orbit coupling.", "The remaining notes are on the crystal's structure and ground state.", "The magnetic orders were compared without spin–orbit coupling, which is strong on Ir, and can change which is lowest.", "r²SCAN+U can choose the wrong magnetic order, or give one to a crystal that really has none."], "caution": "The crystal's structure or ground state is in some doubt; see the notes after the results.", "structure": {"cell": {"a": 7.151, "b": 7.187, "c": 10.158}, "sites": [["Y", "4a", 0, 0, 0], ["Y", "4c", 0.25, 0.25, 0.25], ["Fe", "4d", 0.25, 0.25, 0.75], ["Ir", "4b", 0, 0, 0.5], ["O", "4e", 0, 0.25, 0.126], ["O", "4e", 0, 0.25, 0.4158], ["O", "4e", 0, 0.25, 0.8377], ["O", "16j", 0.2041, 0.0351, 0.625]], "relaxed_in": "r²SCAN+U (U = 2.5 eV on Fe)", "starting_structure": "a guess, made by putting other elements into another crystal's structure, and relaxing or resizing it with learned potentials"}, "values": {"log_moment_slope_with_log_volume": 0.45, "hydrostatic_bulk_modulus_GPa": 191}, "ground_state": {"method": "r²SCAN+U", "program": "dft", "energy_above_hull_meV_per_atom": 0, "magnetic_order": "ferrimagnetic", "kind_of_order_is_decided_in_this_method": false}, "notes_on_the_results": {"notes": ["With 2% less and more volume (steps of 0.02 in ln V), and the shape and atoms relaxed, in the same magnetic order, the pressure changes by +3.97 and −3.66 GPa, which is a bulk modulus of 191 GPa. Each 1% of volume changes a by 0.35%, b by 0.33% and c by 0.32%.", "The integral of the spin density's size, which is 0.55 μB per atom, changes by −0.97% when squeezed and by +0.84% when stretched, so d ln m/d ln V is 0.45. The net moment doesn't change.", "The remaining notes are on the crystal's structure and ground state.", "The magnetic order is undecided, since the lowest states are too close to rank with confidence.", "The crystal comes out as a metal with its U, which suits insulators: a U favours moments, and an order of charges or orbitals that would open a gap can be missed.", "Spin–orbit coupling takes the ground state's density of states at the Fermi level from 0.09 to 0.26 per eV per atom."]}, "run_times": {"this_property": ["r²SCAN+U relaxation in a fixed cell, 6 runs (22 atoms, 7×7×7 k-mesh, spin-polarised): from 27 s (1 step) to 74 s (4 steps) on 16 vCPUs (AMD EPYC), summing to 5.3 min."]}}